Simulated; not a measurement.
{"formula": "Ti3Mn2Fe", "space_group": "P4/mmm", "property": "electric field gradients and quadrupole couplings", "method": {"name": "r²SCAN", "program": "dft", "known_error": "In our tests on 74 crystals, none a known magnet or with a U, 83 quadrupole couplings lay typically 10% from the measured ones, but small ones can be far off, and in four salts with nearly degenerate d orbitals Fe's Mössbauer splittings were mostly 1.6 to 3 times too large."}, "notes": ["The gradients are for atoms at rest. Vzz is the tensor's principal value of largest size. A coupling is the size of eQVzz/h, for the isotope's tabulated quadrupole moment Q (Stone, IAEA, INDC(NDS)-0833, 2021). A site's number counts its element's sites in the structure's order.", "The gradients are those of the magnetic state, whose order, uneven filling of the orbitals or slight distortion can give a site a gradient or an asymmetry that the structure's symmetry forbids. Where it makes a site's atoms differ, the largest is given. An NQR line leaves out the hyperfine field of that order, which would split it.", "The remaining notes are on the crystal's structure and ground state.", "r²SCAN puts the magnetic metals Cr, Fe and Co too low in energy beside many of their compounds, so one that has been made can seem unstable, most of all where that element is among its competing phases.", "r²SCAN can give a metal moments that are too large, or that the real one lacks, and can choose the wrong order."], "caution": "Some of these results are doubtful; see the notes after them.", "values": {"sites": {"Ti1": {"Vzz_1e21_V_per_m2": 0.41, "asymmetry": 0.0, "isotope": "49Ti", "quadrupole_coupling_size_MHz": 2.46, "highest_NQR_line_MHz": 0.528}, "Ti2": {"Vzz_1e21_V_per_m2": -0.01}, "Mn": {"Vzz_1e21_V_per_m2": 0.33, "asymmetry": 0.0, "Vzz_axis": "along c", "isotope": "55Mn", "quadrupole_coupling_size_MHz": 2.63, "highest_NQR_line_MHz": 0.788}, "Fe": {"Vzz_1e21_V_per_m2": -0.93, "asymmetry": 0.0}}}, "structure": {"cell": {"a": 3.004, "c": 9.026}, "sites": [["Ti", "1a", 0, 0, 0], ["Ti", "2g", 0, 0, 0.3377], ["Mn", "2h", 0.5, 0.5, 0.1666], ["Fe", "1d", 0.5, 0.5, 0.5]], "relaxed_in": "r²SCAN", "starting_structure": "a calculated one from the Alexandria database"}, "ground_state": {"method": "r²SCAN", "program": "dft", "energy_above_hull_meV_per_atom": 5, "magnetic_order": "ferrimagnetic"}, "notes_on_the_results": {"notes": ["By Löwdin's projections, Mn's d orbitals hold 5.93 electrons, and dxy + dx²−y² − (dxz + dyz)/2 − dz² is −0.01, with z along the axis of Vzz. These counts move charge from anions to cations, so they compare only between sites with like neighbours, and to about 0.03 electron. A positive imbalance makes Vzz more positive, but uneven p orbitals, which aren't counted, often outweigh it.", "At Ti1, Ti2 and Fe, a coarser mesh of k-points may change the gradient by up to a quarter, or by 0.04 × 10²¹ V/m² where it is small.", "At Ti2 the asymmetry comes out as 0.00, and 49Ti's coupling and highest NQR line as 0.082 and 0.018 MHz. Only Vzz is given as a value, and it shows only that the gradient is near zero, since in a metal so small a one may be mostly the k-mesh's noise."]}, "run_times": {"this_property": ["r²SCAN single point with electric field gradients, 2 runs (6 atoms, spin-polarised): 39 s (2,250 k-points) and 64 s (4,704 k-points) on 16 vCPUs (AMD EPYC).", "r²SCAN single point (6 atoms, 1,024 k-points, spin-polarised): 81 s on 4 vCPUs (AMD EPYC).", "Together these used 33 vCPU-minutes."]}}